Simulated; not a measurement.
{"formula": "Yb5Co4Si14", "space_group": "P2_1/c", "property": "Bader charges", "method": {"name": "r²SCAN, with Bader's analysis of the density", "program": "our DFT code", "known_error": "In our tests on over 100 crystals, our DFT code's and VASP's mean charges of an element differed by 0.01 e in the median, and by about 0.3 e at most, in perchlorates, where our DFT code's match a calculation with all the electrons."}, "notes": ["Sites are numbered by element in the order of the structure's list, and are given only where an element's atoms differ by 0.05 e or more.", "A Bader charge is not an oxidation state: in a salt it's usually smaller, and in an alloy it also counts how the atoms share the space.", "Our own script averages the atoms' charges, and gives any maximum of the density on a bond between two like atoms of a non-metal or metalloid to those atoms.", "Electrons between the atoms, as in an electride, count as an atom's unless the density has a maximum there.", "The values leave out spin–orbit coupling.", "The remaining notes are on the crystal's structure and ground state.", "r²SCAN binds trivalent Yb too weakly, by about 0.6 eV for each Yb atom beyond its usual error, and divalent YbCl₂ by 0.4, in our tests against measurement. It also puts Yb's filled 4f levels too high, which narrows the gap of a compound of divalent Yb or closes it. r²SCAN puts the magnetic metals Cr, Fe and Co too low in energy beside many of their compounds, so one that has been made can seem unstable, most of all where that element is among its competing phases."], "caution": "The crystal's structure or ground state is in some doubt; see the notes after the results.", "values": {"mean_charges_e": {"Yb": 1.42, "Co": -0.66, "Si": -0.32}, "charges_of_unlike_sites_e": {"Co1": -0.52, "Co2": -0.81, "Si1": 0.1, "Si2": -0.18, "Si3": -0.16, "Si4": -0.18, "Si5": -0.14, "Si6": -0.93, "Si7": -0.72}, "mean_basin_volumes_Å3": {"Yb": 14.5, "Co": 13.4, "Si": 17.2}}, "structure": {"cell": {"a": 12.44, "b": 7.766, "c": 7.667, "beta": 98.47}, "sites": [["Yb", "2a", 0, 0, 0], ["Yb", "4e", 0.3612, 0.2455, 0.3427], ["Yb", "4e", 0.3617, 0.7489, 0.3374], ["Co", "4e", 0.0004, 0.6252, 0.872], ["Co", "4e", 0.2477, 1, 0.0589], ["Si", "4e", 0.0001, 0.1659, 0.3356], ["Si", "4e", 0.1734, 0.2279, 0.5499], ["Si", "4e", 0.174, 0.5074, 0.8149], ["Si", "4e", 0.1737, 0.7276, 0.0349], ["Si", "4e", 0.1741, 0.0073, 0.7685], ["Si", "4e", 0.4495, 0.4993, 0.1168], ["Si", "4e", 0.4363, 0.5005, 0.6065]], "relaxed_in": "r²SCAN", "starting_structure": "a measured one from the Crystallography Open Database"}, "ground_state": {"method": "r²SCAN", "program": "our DFT code", "energy_above_hull_meV_per_atom": 29, "magnetic_order": "ferrimagnetic", "kind_of_order_is_decided_in_this_method": false}, "notes_on_the_results": {"notes": ["The remaining notes are on the crystal's structure and ground state.", "The magnetic order is undecided, since the lowest states are too close to rank with confidence. DFT often gives a metal weak moments that the real one lacks, so this one's may not be real."]}, "run_times": {"this_property": ["Our DFT code, r²SCAN single point with Bader charges, with its SCF unconverged (92 atoms, 70 k-points, spin-polarised): 36 min on 32 vCPUs (AMD EPYC).", "Our DFT code, r²SCAN single point with Bader charges, out of memory (92 atoms, 70 k-points, spin-polarised): 2 s on 32 vCPUs (AMD EPYC).", "Our DFT code, r²SCAN single point with Bader charges (92 atoms, 70 k-points, spin-polarised): 64 min on 32 vCPUs (AMD EPYC).", "Together these used 53 vCPU-hours."]}}